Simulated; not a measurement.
{"formula": "Ca2Au7Zn", "space_group": "P-4m2", "property": "relaxed structure and formation energy", "method": {"name": "r²SCAN", "program": "dft", "known_error": "On alloys and other crystals with few anions or none in our tests, it missed measured formation enthalpies by 0.05 eV per atom and volumes by 1.5% on average. Its competing phases and elements may have used any of our builds. Put on one zero, their energies agreed within 0.13 meV per atom in nine of ten, but about one magnetic run in fifty ended in another state."}, "notes": ["A learned potential took the relaxation's first steps, and DFT finished it. No distortion of lower symmetry was looked for, except any that an order of spins or orbitals brings, so the crystal may be unstable against one.", "The values with spin–orbit coupling rest on a further run, with no atom moved. All the others leave it out.", "The hull is built from a list of measured and predicted phases of these elements, in the same method. Most of those were relaxed by a learned potential and then loosely by DFT, which in a few left the potential's cell as it was.", "In our tests the cohesive energies of 22 transition metals missed by 0.4 eV per atom on average, and a compound carries its elements' errors in proportion.", "The states at the Fermi level are averaged over about 0.1 eV.", "A label such as Au1 counts that element's sites, in the structure's order.", "The formation energy is relative to fcc Ca, fcc Au and hcp Zn.", "Our list of phases has no other structure of this formula, so none was compared."], "values": {"formation_energy_eV_per_atom": -0.486, "energy_above_hull_meV_per_atom": 72, "cohesive_energy_eV_per_atom": 3.45, "band_gap_eV": 0.0, "states_at_fermi_level_per_eV_per_atom": 0.39, "unenhanced_sommerfeld_coefficient_mJ_per_K2_per_mol_of_atoms": 0.92, "density_g_per_cm3": 12.16, "volume_Å3_per_atom": 20.81, "magnetic_order": "none", "formation_energy_with_spin_orbit_eV_per_atom": -0.491, "band_gap_with_spin_orbit_eV": 0.0, "states_at_fermi_level_with_spin_orbit_per_eV_per_atom": 0.4, "dimensions_of_bonding": 3, "is_polar": false, "nearest_neighbours_Å": {"Au–Au": 2.68, "Au–Zn": 2.76, "Ca–Au": 3.08}, "neighbours": {"Ca": "8 Au (4 at 3.08 and 4 at 3.13 Å) [distorted cube]", "Au1 and Au2": "8 Au at 2.80 to 2.84 Å", "Au3": "4 Au at 2.76 Å and 4 Zn at 2.80 Å", "Au4": "3 Au (1 at 2.68 and 2 at 2.76 Å), 2 Zn at 2.76 Å and 4 Ca at 3.13 Å", "Au5": "5 Au (1 at 2.68 and 4 at 2.84 Å) and 4 Ca at 3.08 Å", "Zn": "8 Au (4 at 2.76 and 4 at 2.80 Å)"}, "shortest_distances_of_other_pairs_Å": {"Ca–Zn": 3.88, "Ca–Ca": 3.96, "Zn–Zn": 3.96}, "lowest_mixture_of_other_formulas": [{"formula": "Ca2Au9Zn3", "space_group": "C2/c", "share_of_atoms": 0.467, "formation_energy_eV_per_atom": -0.488, "structure_is_from": "Alexandria"}, {"formula": "Ca2Au7", "space_group": "Cmcm", "share_of_atoms": 0.4, "formation_energy_eV_per_atom": -0.571, "structure_is_by_analogy": true}, {"formula": "CaAu2", "space_group": "Imma", "share_of_atoms": 0.133, "formation_energy_eV_per_atom": -0.763, "structure_is_from": "the Materials Project"}], "energy_above_that_mixture_meV_per_atom": 72}, "structure": {"cell": {"a": 3.956, "c": 13.3}, "sites": [["Ca", "2g", 0, 0.5, 0.2494], ["Au", "1a", 0, 0, 0], ["Au", "1b", 0.5, 0.5, 0], ["Au", "1c", 0.5, 0.5, 0.5], ["Au", "2g", 0, 0.5, 0.6452], ["Au", "2g", 0, 0.5, 0.8469], ["Zn", "1d", 0, 0, 0.5]], "relaxed_in": "r²SCAN", "before_relaxation": {"source": "a calculated one from the Alexandria database", "space_group": "P-4m2", "cell": {"a": 4, "c": 13.445}, "sites": [["Ca", "2g", 0, 0.5, 0.2489], ["Au", "1a", 0, 0, 0], ["Au", "1b", 0.5, 0.5, 0], ["Au", "1c", 0.5, 0.5, 0.5], ["Au", "2g", 0, 0.5, 0.6458], ["Au", "2g", 0, 0.5, 0.8467], ["Zn", "1d", 0, 0, 0.5]]}}, "notes_on_the_results": {"notes": ["No lower state came from starting with parallel spins."]}, "run_times": {"relaxation_and_ground_state": ["The learned potential PET-MAD, first guess at the structure, which DFT may not use (10 atoms): 15 s on 4 vCPUs (AMD EPYC).", "r²SCAN single point, 5 runs (10 atoms): from 18 s (243 k-points, light settings) to 40 s (486 k-points) on 4 vCPUs (Intel Xeon), summing to 2.4 min.", "r²SCAN relaxation (10 atoms, 196 k-points, 5 steps): 7 s on 16 vCPUs (AMD EPYC).", "r²SCAN single point with band energies (10 atoms, 196 k-points, bands at 123 k-points): 10 s on 16 vCPUs (AMD EPYC).", "r²SCAN single point with density of states (10 atoms, 128 k-points, 1,024-point k-mesh for the density of states): 52 s on 4 vCPUs (Intel Xeon).", "r²SCAN+SOC single point with density of states (10 atoms, 128 k-points, 1,024-point k-mesh for the density of states): 76 s on 16 vCPUs (Intel Xeon).", "Together these used 39 vCPU-minutes."]}}